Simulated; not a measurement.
{"formula": "TiFeRuSi", "space_group": "F-43m", "property": "point defect", "of": {"defect": "C on Si's site"}, "method": {"name": "HSE06 supercell at one k-point, with the atoms held where r²SCAN left them after a search in PBEsol, and corrected for its size", "program": "VASP 6.6.1, with our DFT code for the band gap and the permittivities, and pydefect 0.10.1 for the correction"}, "notes": ["VASP then ran HSE06 on one of the defect's structures and on the perfect cell, with the atoms held. Those are the states that were stable in r²SCAN or might become so, and the hybrid hasn't tested any other charge. The valence-band top is the perfect cell's highest level, moved by r²SCAN's step from its k-point to the true top, and the gap of 1.4 eV is HSE06's by our DFT code.", "An electron that might trap itself beside it wasn't sought. Only the nearest neighbours are listed, so longer bonds may be left out.", "HSE06 may make the gap of a non-magnetic compound of Fe far too wide, as it does pyrite's by over 1 eV, so levels may lie nearer one edge or both than is given.", "The remaining notes are on the crystal's structure and ground state.", "r²SCAN puts the magnetic metals Cr, Fe and Co too low in energy beside many of their compounds, so one that has been made can seem unstable, most of all where that element is among its competing phases.", "In an intermetallic compound, boride, carbide or silicide of a transition metal, the gap in r²SCAN can be too wide as well as too narrow."], "values": {"host_band_gap_eV": 1.37, "stable_charges": [0], "transition_levels": []}, "structure": {"cell": {"a": 5.821}, "sites": [["Ti", "4a", 0, 0, 0], ["Fe", "4c", 0.25, 0.25, 0.25], ["Ru", "4d", 0.75, 0.75, 0.75], ["Si", "4b", 0.5, 0.5, 0.5]], "relaxed_in": "r²SCAN", "starting_structure": "a calculated one from the Open Quantum Materials Database"}, "ground_state": {"method": "r²SCAN", "program": "our DFT code", "energy_above_hull_meV_per_atom": 39, "magnetic_order": "none"}, "notes_on_the_results": {"notes": ["Charges from +2 to −2 were calculated, in a supercell of 64 atoms whose images lie 10.1 Å apart. There, at one mean-value k-point, away from Γ, VASP relaxed 15 defect structures with PBEsol, and then, with r²SCAN, the best at each charge that the defect held. A relaxation stops, often at its first step in the second functional, once it is predicted to gain under 4 meV more in the first or 8 meV in the second, and that gain is counted. One that runs out of steps may have up to 50 meV left. The size correction (after Kumagai and Oba) uses a static permittivity of 52.", "The defect is neutral at every Fermi level, with no level found in the gap. No positive state was found to be stable in the gap. No negative state was found to be stable in the gap.", "Counting from the valence-band top, the study from r²SCAN's energies, in the same gap, has no level in the gap.", "At a charge of 0, it has 2 Fe at 1.98 to 2.01 Å, 2 Ru at 2.11 Å and 5 Ti at 2.24 to 3.01 Å, where Si had 4 Fe at 2.52 Å, 4 Ru at 2.52 Å and 6 Ti at 2.91 Å (of which 1 Ti is now 3.70 Å away, 2 Fe are now 3.13 Å away and 2 Ru are now 3.09 Å away), and lies 0.8 Å off the site."], "on_the_method": {"known_error": "This sort of defect wasn't checked systematically, but donors' levels deeper than 0.1 eV were 0.3 eV from measured ones on average, and anion vacancies' 0.5 eV."}}, "run_times": {"this_property": ["Our DFT code, r²SCAN single point (4 atoms, 6×6×6 k-mesh): 5 s on 4 vCPUs (AMD EPYC).", "Our DFT code, HSE06 single point with band energies (4 atoms, 7×7×7 k-mesh, bands at 2 k-points): 20 s on 16 vCPUs (AMD EPYC).", "Our DFT code, r²SCAN single point with band energies (4 atoms, 7×7×7 k-mesh, bands at 4 k-points): 5 s on 4 vCPUs (AMD EPYC).", "Our DFT code, r²SCAN DFPT Γ-point phonons, permittivity and Born charges with their ground state (4 atoms, 9×9×9 k-mesh, further k-points of its own for the field's response): 31 s on 4 vCPUs (AMD EPYC).", "pydefect, finite-size charge corrections, 13 runs: 2 to 3 s each on 4 vCPUs, summing to 32 s.", "Its runs, timed or not, include those on the perfect crystal, and the semilocal search for the defect's structures."]}}